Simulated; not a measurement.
{"formula": "LiPd4P2", "space_group": "Cmmm", "property": "relaxed structure and formation energy", "method": {"name": "r²SCAN", "program": "dft", "known_error": "On compounds other than oxides and halides in our tests, it missed measured formation enthalpies by 0.06 eV per atom and volumes by 1.6% on average. Its competing phases and elements may have used any of our builds. Put on one zero, their energies agreed within 0.13 meV per atom in nine of ten, but about one magnetic run in fifty ended in another state."}, "notes": ["A learned potential took the relaxation's first steps, and DFT finished it. No distortion of lower symmetry was looked for, except any that an order of spins or orbitals brings, so the crystal may be unstable against one.", "The hull is built from a list of measured and predicted phases of these elements, in the same method. Most of those were relaxed by a learned potential and then loosely by DFT, which in a few left the potential's cell as it was.", "In our tests the cohesive energies of 22 transition metals missed by 0.4 eV per atom on average, and a compound carries its elements' errors in proportion.", "The states at the Fermi level are averaged over about 0.1 eV.", "A label such as Pd1 counts that element's sites, in the structure's order.", "The formation energy is relative to bcc Li, fcc Pd (ferromagnetic in r²SCAN, unlike the real metal; the moments lower that metal by about 10 meV per Pd atom) and black P (measured enthalpies usually start from red P or else from white P, which lies higher).", "Our list of phases has no other structure of this formula, so none was compared."], "structure": {"cell": {"a": 4.097, "b": 12.704, "c": 4.101}, "sites": [["Li", "2a", 0, 0, 0], ["Pd", "4i", 0, 0.3327, 0], ["Pd", "4j", 0, 0.1714, 0.5], ["P", "4j", 0, 0.415, 0.5]], "relaxed_in": "r²SCAN", "before_relaxation": {"source": "a calculated one from the Open Quantum Materials Database", "space_group": "Cmmm", "cell": {"a": 4.136, "b": 12.717, "c": 4.138}, "sites": [["Li", "2a", 0, 0, 0], ["Pd", "4i", 0, 0.3328, 0], ["Pd", "4j", 0, 0.1706, 0.5], ["P", "4j", 0, 0.4145, 0.5]]}}, "values": {"formation_energy_eV_per_atom": -0.576, "energy_above_hull_meV_per_atom": 25, "cohesive_energy_eV_per_atom": 4.11, "band_gap_eV": 0.0, "states_at_fermi_level_per_eV_per_atom": 0.32, "unenhanced_sommerfeld_coefficient_mJ_per_K2_per_mol_of_atoms": 0.76, "density_g_per_cm3": 7.7, "volume_Å3_per_atom": 15.24, "magnetic_order": "none", "dimensions_of_bonding": 3, "is_polar": false, "nearest_neighbours_Å": {"P–P": 2.16, "Pd–P": 2.3, "Li–Pd": 2.95}, "neighbours": {"Li": "8 Pd (4 at 2.95 and 4 at 2.99 Å) and 8 P at 3.09 Å", "Pd1": "2 P at 2.30 Å (126° apart), 8 Pd (6 at 2.90 and 2 at 2.93 Å) and 2 Li at 2.95 Å", "Pd2": "2 P at 2.32 Å (124° apart), 8 Pd (2 at 2.86 and 6 at 2.90 Å) and 2 Li at 2.99 Å [1 more P at 3.09 Å]", "P": "1 P at 2.16 Å, 4 Pd (2 at 2.30 and 2 at 2.32 Å) and 4 Li at 3.09 Å"}, "lowest_mixture_of_other_formulas": [{"formula": "LiPd2P", "space_group": "Pnma", "share_of_atoms": 0.571, "formation_energy_eV_per_atom": -0.67, "structure_is_by_analogy": true}, {"formula": "Pd3P", "space_group": "Pnma", "share_of_atoms": 0.343, "formation_energy_eV_per_atom": -0.509, "structure_is_from": "the Materials Project"}, {"formula": "PdP2", "space_group": "C2/c", "share_of_atoms": 0.086, "formation_energy_eV_per_atom": -0.497, "structure_is_from": "the Materials Project"}], "energy_above_that_mixture_meV_per_atom": 25}, "notes_on_the_results": {"notes": ["Through its 8 P, Li shares faces with 4 Li, and edges with 4 Li. That count leaves out Pd.", "The relaxed crystal is itself among the listed phases, one from OQMD.", "No lower state came from starting with parallel spins."]}, "run_times": {"relaxation_and_ground_state": ["The learned potential PET-MAD, first guess at the structure, which DFT may not use (7 atoms): 11 s on 4 vCPUs (Intel Xeon).", "r²SCAN single point, 5 runs (7 atoms): from 4 s (288 k-points, light settings) to 7 s (768 k-points) on 4 vCPUs (AMD EPYC), summing to 28 s.", "r²SCAN relaxation (7 atoms, 324 k-points, 5 steps): 7 s on 4 vCPUs (AMD EPYC).", "r²SCAN relaxation (7 atoms, 768 k-points, 5 steps): 12 s on 16 vCPUs (Intel Xeon).", "r²SCAN single point with band energies (7 atoms, 400 k-points, bands at 318 k-points): 9 s on 16 vCPUs (Intel Xeon).", "Together these used 8.7 vCPU-minutes."]}}